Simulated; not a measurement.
{"formula": "LiNiGeO4", "space_group": "Imma", "property": "refractive index and optical absorption", "method": {"name": "r²SCAN+U by independent particles, moved to HSE06's gap, without excitons, local fields, phonons or spin–orbit coupling", "program": "dft", "known_error": "We have no test on magnets, and in our tests on 54 other crystals with direct gaps over 1.2 eV, it missed the refractive index measured below the gap by 3% on average."}, "notes": ["HSE06 can hold up moments and open a false gap in a compound that is really a metal, as many with one d electron or a mixed valence are.", "The onsets share the error of HSE06's gap. In our tests on 44 magnetic insulators of 3d metals, HSE06 missed the measured gap, mostly an edge of absorption, by 0.7 eV on average, and was usually too wide.", "Coordinates of k are in the reciprocal axes of the conventional cell.", "The remaining notes are on the crystal's structure and ground state.", "In our tests on oxides, the gap in r²SCAN with a U missed measured ones by 0.5 eV on average, and was about as often too wide as too narrow.", "r²SCAN+U can choose the wrong magnetic order, or give one to a crystal that really has none."], "caution": "Some of these results are doubtful; see the notes after them.", "structure": {"cell": {"a": 5.635, "b": 5.635, "c": 8.465}, "sites": [["Li", "4e", 0, 0.25, 0.6191], ["Ni", "4a", 0, 0, 0], ["Ge", "4c", 0.25, 0.25, 0.25], ["O", "8h", 0, 0.0261, 0.2487], ["O", "8i", 0.2237, 0.25, 0.0231]], "relaxed_in": "r²SCAN+U (U = 2.4 eV on Ni)", "starting_structure": "a calculated one, made by putting other elements into a structure from the Materials Project or the Crystallography Open Database and relaxing it with the learned potential PET-OMat"}, "values": {"refractive_index_at_long_wavelengths": 2.18, "electronic_permittivity": 4.73, "refractive_index_at_589_nm": 2.47, "refractive_index_at_589_nm_by_polarisation": {"along a": 2.42, "along b": 2.55, "along c": 2.43}, "birefringence_at_long_wavelengths": 0.198, "birefringence_at_589_nm": 0.122, "abbe_number": null, "onset_of_direct_absorption_at_1_per_μm_eV": 2.43, "onset_above_band_gap_eV": 0.4, "onset_of_direct_absorption_at_10_per_μm_eV": 2.46, "direct_absorption_at_589_nm_per_μm": 0, "efficiency_of_an_ideal_solar_cell_0.5_μm_thick_by_direct_absorption_percent": 11.1}, "ground_state": {"method": "r²SCAN+U", "program": "dft", "energy_above_hull_meV_per_atom": 7, "magnetic_order": "ferromagnetic"}, "notes_on_the_results": {"notes": ["Every transition is moved up by 1.57 eV, which makes the least direct gap 2.43 eV, as in HSE06. The band gap in HSE06 is 2.03 eV, and without phonons nothing is absorbed between the two.", "The transition across r²SCAN+U's least direct gap, at a point near k = (0.33, 0.47, 0.5), is weak: its Kane energy 2|p|²/m is 0.05 eV, as a mean over polarisations (0.01 along a, 0.02 along b and 0.11 along c). The first transition at that point whose mean Kane energy is 1 eV or more lies 2.02 eV higher. But absorption is strong just above that gap, so the transition across the least direct gap doesn't describe the edge.", "The polarisations' onsets lie close together: their spread, from where one reaches 1 per μm to where all do, is 0.04 eV.", "Up to 9 eV, the mean ε₂, smoothed by 0.1 eV, has peaks of 4.6 at 2.6 eV, 3.4 at 4.5 eV and 4.3 at 5.9 eV.", "The mean index rises by 0.4157 from 656 to 486 nm, for an Abbe number of 3.5, which doesn't count, since the crystal absorbs at or near those wavelengths.", "Sunlight (AM1.5G) offers 13.9 mA/cm² above the band gap of 2.03 eV, of which a film 500 nm thick on a mirror, with no reflection at its front, absorbs 7.1 by direct transitions. With only the radiative loss of a perfect absorber with that gap, a film's efficiency would be 11.1%. With so indirect a gap a real film also absorbs with a phonon's help, as silicon does, and could be far more efficient. That is as uncertain as the absorption near the edge.", "The shift exceeds the gap that it corrects, so the strength of the absorption near the edge is uncertain. Where that absorption is strong, the index is uncertain too, even at long wavelengths. In a magnet one shift for all transitions is crude, and those within an ion's own shell, which colour many such crystals, are missing."]}, "run_times": {"this_property": ["HSE06 single point with band energies, 2 runs (14 atoms, 48 k-points, spin-polarised): 16 s (bands at 6 k-points) and 29 s (bands at 1 k-point) on 16 vCPUs.", "r²SCAN+U single point with independent-particle optics (14 atoms, 320 k-points, 160-point k-mesh for the optics, 104 bands, k·p interpolation between the k-points, spin-polarised): 35 s on 16 vCPUs (AMD EPYC).", "r²SCAN+U single point with independent-particle optics (14 atoms, 320 k-points, 1 k-point for the optics, 28 empty bands, spin-polarised): 51 s on 16 vCPUs (Intel Xeon).", "Together these used 35 vCPU-minutes."]}}